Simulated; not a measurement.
{"formula": "La6InGe2", "space_group": "Immm", "property": "orbital make-up of the electronic states", "method": {"name": "r²SCAN, with Löwdin's projections of the states", "program": "our DFT code", "known_error": "In our tests on 61 crystals, our DFT code and VASP agreed within 0.05 eV on a centre and 1 point on a share nine times in ten, but another choice of orbitals often changes a share by 10 to 60% of itself, and typically moves a centre by 0.1 eV, or by 0.3 for an early metal's d and 0.7 for a metal's p."}, "notes": ["Our DFT code projects the states on free atoms' orbitals, made orthogonal by Löwdin's method, and our own script averages over energy, so counts and shares are approximate.", "A shell's centre is the mean energy of the middle 80% of its filled states, over all its element's atoms, and its marks are the means around their 10% and 90% points. Its count includes its share of the bonds, so a formally empty shell has one too.", "Energies are from the Fermi level, and states are counted down to −12 eV, or −17 for La 5d, In 5s, In 5p, Ge 4s and Ge 4p. A shell may have gaps between its marks, so its centre is a mean and needn't be a level. Weight in a distant band can pull a mark far out, and the centre too.", "Densities of states are of both spins, and are converged to about 5%, except beside narrow peaks and in dips. Those at the Fermi level are averaged over about 0.1 eV, so beside a steep edge they take in its tail.", "The rest of the states lies in shells that aren't named, such as most elements' outer s, or in no orbital, as between the atoms. Most metals' empty p shells aren't projected on, so their neighbours' counts and shares take in part of that weight.", "The d shell of La is wide enough to take in part of the neighbours' states, so its weight in the filled states and at the Fermi level can be too high.", "The f shell of La is empty in the free atom, so its count is mixed in from other states, and its weight in the filled states and at the Fermi level depends much on the projection.", "These states are calculated without spin–orbit coupling, which would split In 5p."], "caution": "The crystal's structure or ground state is in some doubt; see the notes after the results.", "values": {"filled_shells": {"La 5d": {"electrons_per_atom": 2.1, "centre_eV": -1.31, "lower_mark_eV": -4.3, "upper_mark_eV": -0.2}, "La 4f": {"electrons_per_atom": 0.1, "centre_eV": -1.06, "lower_mark_eV": -3.2, "upper_mark_eV": -0.2}, "In 5s": {"electrons_per_atom": 1.2, "centre_eV": -5.29, "lower_mark_eV": -5.5, "upper_mark_eV": -4.1}, "In 5p": {"electrons_per_atom": 2.2, "centre_eV": -1.21, "lower_mark_eV": -2.4, "upper_mark_eV": -0.5}, "Ge 4s": {"electrons_per_atom": 1.3, "centre_eV": -8.08, "lower_mark_eV": -9.5, "upper_mark_eV": -6.3}, "Ge 4p": {"electrons_per_atom": 2.8, "centre_eV": -2.06, "lower_mark_eV": -3.5, "upper_mark_eV": -0.9}}, "states_at_the_fermi_level_per_eV_per_atom": 0.77, "mean_states_per_eV_per_atom_in_ranges_from_the_fermi_level": {"−1.5 to 0 eV": 0.93, "−0.3 to 0 eV": 0.85, "0 to 0.3 eV": 0.95, "0 to 1.5 eV": 1.34}, "shares_at_the_fermi_level_percent": {"La 5d": 78, "La 4f": 7, "Ge 4p": 4, "In 5p": 3, "the rest": 7}, "states_at_the_fermi_level_per_eV_per_atom_of_its_element": {"La 5d": 0.9, "La 4f": 0.075, "In 5s": 0.023, "In 5p": 0.22, "Ge 4s": 0.006, "Ge 4p": 0.15}}, "structure": {"cell": {"a": 10.12, "b": 10.579, "c": 10.763}, "sites": [["La", "8l", 0, 0.2022, 0.2491], ["La", "8m", 0.2936, 0, 0.3255], ["La", "8n", 0.2738, 0.1797, 0], ["In", "2a", 0, 0, 0], ["In", "2c", 0.5, 0.5, 0], ["Ge", "4g", 0, 0.3616, 0], ["Ge", "4j", 0.5, 0, 0.1164]], "relaxed_in": "r²SCAN", "starting_structure": "a calculated one from the Alexandria database"}, "ground_state": {"method": "r²SCAN", "program": "our DFT code", "energy_above_hull_meV_per_atom": 51, "magnetic_order": "ferromagnetic"}, "notes_on_the_results": {"notes": ["Within 1.5 eV of the Fermi level the density of states, per eV and atom and averaged over about 0.1 eV, is highest (2.46) at the upper end of that range. Within 1.5 eV of the Fermi level it is lowest (0.69) at −0.45 eV.", "The remaining notes are on the crystal's structure and ground state.", "DFT often gives a metal weak moments that the real one lacks, so this one's may not be real."]}, "run_times": {"this_property": ["Our DFT code, r²SCAN single point with density of states (18 atoms, 5×5×5 k-mesh, 9×9×9 k-mesh for the density of states, spin-polarised): 5.3 min on 16 vCPUs (Intel Xeon)."]}}